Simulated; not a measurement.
{"formula": "Ru2I5Br", "space_group": "Amm2", "property": "band gap", "method": {"name": "HSE06, without phonons or spin–orbit coupling, but for the values that name the coupling", "program": "dft", "known_error": "In our tests on 13 compounds of Ru, Rh or Os without moments, to which it gave under 2.3 eV, HSE06's gap was always wider than the measured one, by 0.35 eV on average."}, "notes": ["The change that spin–orbit coupling makes to the gap is from HSE06 made self-consistent with it.", "Coordinates of k are in the reciprocal axes of the conventional cell.", "The remaining notes are on the crystal's structure and ground state.", "The ground state's two gaps alone don't show whether spin–orbit coupling has inverted the bands."], "caution": "The crystal's structure or ground state is in some doubt; see the notes after the results.", "structure": {"cell": {"a": 6.149, "b": 12.091, "c": 6.877}, "sites": [["Ru", "4c", 0.2778, 0, 0], ["I", "2a", 0, 0, 0.3046], ["I", "4d", 0, 0.1513, 0.8413], ["I", "4e", 0.5, 0.1611, 0.1673], ["Br", "2b", 0.5, 0, 0.6962]], "relaxed_in": "r²SCAN+rVV10", "starting_structure": "a calculated one from the Open Quantum Materials Database"}, "values": {"band_gap_eV": 0.78, "gap_type": "direct", "valence_top_at": "zone-boundary point k = (0.5, 0, 0)", "conduction_bottom_at": "zone-boundary point k = (0.5, 0, 0)", "least_direct_gap_eV": 0.78, "band_gap_with_spin_orbit_eV": 0.8, "gap_type_with_spin_orbit": "indirect", "least_direct_gap_with_spin_orbit_eV": 0.86}, "ground_state": {"method": "r²SCAN+rVV10", "program": "dft", "energy_above_hull_meV_per_atom": 6, "band_gap_eV": 0.0, "band_gap_with_spin_orbit_eV": 0.07, "magnetic_order": "none"}, "notes_on_the_results": {"notes": ["The structure was relaxed as a metal's, since r²SCAN+rVV10 leaves it no gap.", "The remaining notes are on the crystal's structure and ground state.", "The ground state's bands, in r²SCAN+rVV10, touch or overlap only slightly, and that functional can close a real gap."]}, "run_times": {"this_property": ["HSE06 single point with band energies, 6 runs (8 atoms): from 19 s (3×3×3 k-mesh, bands at 5 k-points) to 34 s (64 k-points, bands at 4 k-points) on 16 vCPUs (AMD EPYC), summing to 2.5 min.", "HSE06 single point, 3 runs (8 atoms): from 7 s (3×3×3 k-mesh) to 14 s (36 k-points) on 16 vCPUs (AMD EPYC), summing to 35 s.", "HSE06+SOC single point with band energies, 2 runs (8 atoms, 36 k-points): 95 s (bands at 3 k-points) and 2.0 min (bands at 4 k-points) on 32 vCPUs (AMD EPYC).", "Together these used 2.8 vCPU-hours."]}}